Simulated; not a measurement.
{"formula": "C9H11NOS", "space_group": "P-1", "property": "refractive index and optical absorption", "method": {"name": "r²SCAN+rVV10 by independent particles, moved to HSE06's gap, without excitons, local fields, phonons or spin–orbit coupling", "program": "dft", "known_error": "In our tests on three crystals of molecules or rare-gas atoms the refractive index was 6 to 9% too high, partly because their relaxed cells are denser than the measured ones."}, "notes": ["Local fields, which are strong in a molecule or a molecular ion, would lower the index most along its bonds, and can halve the birefringence, though they hardly changed a carbonate's.", "The onsets rest on HSE06's gap, which is too narrow in such crystals, and leave out excitons, which lower a real edge and so take back much of that error, or reverse it. In our two tests, that gap lay 0.3 and 0.4 eV above the measured edge of absorption.", "Coordinates of k are in the reciprocal axes of the conventional cell.", "The remaining notes are on the crystal's structure and ground state.", "In a crystal of molecules, the gap in r²SCAN+rVV10 was typically 35 to 45% narrower than by G₀W₀ in our tests."], "structure": {"cell": {"a": 6.84, "b": 7.84, "c": 9.152, "alpha": 112.22, "beta": 102.69, "gamma": 99.05}, "sites": [["C", "2i", 0.0173, 0.0795, 0.2791], ["C", "2i", 0.0776, 0.3107, 0.6099], ["C", "2i", 0.1086, 0.7168, 0.5081], ["C", "2i", 0.1352, 0.8343, 0.6734], ["C", "2i", 0.1981, 0.1048, 0.3989], ["C", "2i", 0.2273, 0.2187, 0.5646], ["C", "2i", 0.2712, 0.6216, 0.4571], ["C", "2i", 0.2731, 0.5749, 0.8854], ["C", "2i", 0.3792, 0.2648, 0.0734], ["H", "2i", -0.0047, -0.0094, 0.1496], ["H", "2i", -0.0164, 0.4186, 0.8234], ["H", "2i", 0.2081, 0.4663, 0.3932], ["H", "2i", 0.2787, 0.8582, 0.7663], ["H", "2i", 0.3165, 0.0354, 0.3637], ["H", "2i", 0.2645, 0.3049, 0.1362], ["H", "2i", 0.3295, 0.6667, 0.3717], ["H", "2i", 0.3334, 0.2584, 0.9494], ["H", "2i", 0.365, 0.2363, 0.6596], ["H", "2i", 0.4027, 0.6543, 0.564], ["H", "2i", 0.3993, 0.1265, 0.0661], ["O", "2i", 0.4317, 0.5877, 0.8253], ["N", "2i", 0.1061, 0.4318, 0.7783], ["S", "2i", 0.2748, 0.7233, 0.0745]], "relaxed_in": "r²SCAN+rVV10", "starting_structure": "a measured one from the Crystallography Open Database"}, "values": {"refractive_index_at_long_wavelengths": 1.8, "electronic_permittivity": 3.25, "refractive_index_at_589_nm": 1.85, "refractive_index_at_589_nm_by_polarisation": {"at 23° from b": 1.62, "at 15° from a": 1.85, "at 40° from c": 2.07}, "birefringence_at_long_wavelengths": 0.385, "birefringence_at_589_nm": 0.45, "abbe_number": 21, "onset_of_direct_absorption_at_1_per_μm_eV": 4.38, "onset_above_band_gap_eV": 0.09, "onset_of_direct_absorption_at_10_per_μm_eV": 4.53, "direct_absorption_at_589_nm_per_μm": 0, "efficiency_of_an_ideal_solar_cell_0.5_μm_thick_by_direct_absorption_percent": 0.0}, "ground_state": {"method": "r²SCAN+rVV10", "program": "dft", "energy_above_hull_meV_per_atom": 166, "magnetic_order": "none"}, "notes_on_the_results": {"notes": ["Every transition is moved up by 0.80 eV, which makes the least direct gap 4.38 eV, as in HSE06. The band gap in HSE06 is 4.29 eV, and without phonons nothing is absorbed between the two.", "The transition across r²SCAN+rVV10's least direct gap, at a point near k = (−0.09, 0.31, 0.1), is weak: its Kane energy 2|p|²/m is 0.28 eV, as a mean over polarisations. The first transition at that point whose mean Kane energy is 1 eV or more lies 0.26 eV higher.", "Some polarisation reaches 1 per μm at 4.38 eV, and at 4.81 eV all of them do, a spread of 0.43 eV. The first polarisation lies at 44° from c and the last at 41° from b, 89° apart.", "Up to 11 eV, the mean ε₂, smoothed by 0.1 eV, has peaks of 5.0 at 4.7 eV, 3.6 at 6.2 eV and 1.4 at 7.7 eV.", "The remaining notes are on the crystal's structure and ground state.", "Its volume ends 7% smaller than in the measured structure from which it began. The calculation leaves out thermal and zero-point expansion."]}, "run_times": {"this_property": ["HSE06 single point with band energies (46 atoms, 12 k-points, bands at 9 k-points): 19 s on 16 vCPUs (AMD EPYC).", "r²SCAN+rVV10 single point with independent-particle optics (46 atoms, 45 k-points, 171 bands, k·p interpolation between the k-points): 33 s on 16 vCPUs (AMD EPYC).", "r²SCAN+rVV10 single point with independent-particle optics (46 atoms, 45 k-points, 1 k-point for the optics, 68 empty bands): 26 s on 16 vCPUs (AMD EPYC).", "Together these used 21 vCPU-minutes."]}}